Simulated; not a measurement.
{"step": "cyclo[C(CHCH2)CHCHCHCH]* → cyclo[C(CHCH2)CCHCHCH]* + H*", "face": "NiAl(100)", "about": "Part of a network of reactions for the thermal atomic layer deposition of NiAl on itself. The slab was cut from the crystal at rev-vdW-DF2's lattice (a = 2.881 Å), and is 8.6 Å thick, with its lowest 57% of atoms held and Al outermost. In rev-vdW-DF2 its surface energy is 26% above that of the lowest face that was tried, (110), at chemical potentials midway between those of the film's equilibria with its two neighbouring solids. In rev-vdW-DF2's tests of this slab with Cl, CO and an adatom, a finer k-mesh than the energies' moved an energy of adsorption by up to 0.02 eV (1.4%), a wider cell (where the site was the same) by 0.007 eV (0.4%), and more held layers by 0.03 eV (1.9%), where the percentages are of those energies' mean size.", "method": "Plane-wave PAW DFT in our DFT code. rev-vdW-DF2 made the structures and vibrations, from starts that learned potentials proposed, and r²SCAN+rVV10, optB88-vdW and RPBE are single points on those structures. optB88-vdW is close kin to rev-vdW-DF2, so their agreement shows little, and RPBE has no dispersion, so it binds large fragments too weakly. A star marks what is adsorbed. Each fragment is alone in its cell on a clean face, where a film that grows is crowded and rough. Energies are electronic, with no zero-point energy unless they say so. The slab is Al48Ni36, with its lowest 48 atoms held, in a cell of 1.00 nm² by 25 Å, with a dipole correction. Its k-mesh is 2×2 shifted for structures and 3×3 shifted for energies, which are extrapolated from a Gaussian smearing of 0.2 eV. Each energy had a search for lower electronic states. rev-vdW-DF2's also tested for a magnet, and the other methods have spin only where it found one. Wavenumbers are with the slab held still, so by the reduced mass the stretch of a bond to one of its atoms is too low, by up to about half where that atom is much the lighter. Reactants and products are each at their lowest found, and apart, from runs that aren't among those timed here. Atoms count as bonded within 1.22 times the sum of their covalent radii plus 0.1 Å, and hollows of different stacking aren't told apart.", "search": "The learned potential PET-MAD began 18 scans and 40 guesses with the bonds half made, and refined the lowest, which it also tried at 24 other places. Another learned potential climbed from 32 copies of the lowest tops. DFT tried 3 of the lowest paths, and a lower one may exist. Moves between sites and conformers are taken to be faster than the step. One calculator jumped between all these structures, which is the likely cause of any warning on its trajectory's energy.", "known_errors": ["Against 15 barriers of small molecules on Ru, Rh, Ir and NiAl, derived from measurements (three are those of functionals that match molecular beams, one of them RPBE), the mean absolute error was 0.41 eV (46% of the mean size) in rev-vdW-DF2, 0.50 (55%) in r²SCAN+rVV10, 0.35 (39%) in optB88-vdW and 0.16 (18%) in RPBE. On average rev-vdW-DF2 put the 7 from the gas 0.56 eV (77%) too low, the 5 splittings on the surface 0.29 eV (31%) too low and the 3 recombinations 0.28 eV (22%) too high. In rev-vdW-DF2, 29 differences between them of over 0.2 eV (0.87 on average) were 58% off, and 86% had the right sign. So rev-vdW-DF2 missed our pass mark (0.2 eV and 25%, with differences under 50% off and 85% right in sign). RPBE met it. Trends between faces are barely tested. No measured case had a halogen, a precursor or a large ligand, or was on Mo or a silicide.", "A random 162 steps were searched again on PET-MAD alone, about three times as hard and from another seed. In rev-vdW-DF2 its top was over 0.1 eV lower (about 14% of a typical barrier) in 24, and that much higher in 11. Only 10 of the lower ones were converged saddles that lead to the products, and those were at most 0.5 eV lower.", "As a test of the program alone, VASP made r²SCAN+rVV10 single points on the same structures for 1099 steps of smaller fragments without spin. Its barriers differed from our DFT code's by a mean 0.004 eV (0.6% of their mean size), and by at most 0.03."], "outcome": "The top is a saddle that was converged on DFT's forces, with a negative curvature along its mode. DFT relaxations from its two sides gave the structures before and after it. Those could stop at 0.05 eV/Å, so either may be a shelf and no true minimum.", "top_above_the_reactants_eV": {"rev-vdW-DF2": 2.04, "r²SCAN+rVV10": 2.21, "optB88-vdW": 2.01, "RPBE": 1.98, "range": "0.23 eV, 11% of their mean size (0.20 eV without RPBE)"}, "reaction_energy_eV": {"rev-vdW-DF2": 0.32, "r²SCAN+rVV10": 0.39, "optB88-vdW": 0.21, "RPBE": 0.25, "range": "0.18 eV, 62% of their mean size (0.18 eV without RPBE)", "signs": "agree"}, "rates": {"about": "By transition-state theory, at kT/h over the highest in free energy of the top and the two sides, with no tunnelling, diffusion or count of equivalent paths. Where two fragments meet, a constant is per site, and is to be multiplied by both coverages. The adsorbate's atoms vibrate harmonically on a rigid slab, with imaginary modes and those under 50 cm⁻¹ raised to that, which understates the entropy of what is loosely bound.", "°C": [200, 300, 400], "forward": {"rev-vdW-DF2_zero_point_change_to_the_top_eV": -0.18, "rev-vdW-DF2_prefactor_over_the_top_at_300_°C_per_s": "8.6e+12", "log10_rate_constant_per_s": {"rev-vdW-DF2": [-6.9, -3.4, -0.9], "r²SCAN+rVV10": [-8.7, -4.9, -2.2], "optB88-vdW": [-6.6, -3.2, -0.7], "RPBE": [-6.3, -2.9, -0.5], "range": [2.4, 2.0, 1.7], "range_without_RPBE": [2.1, 1.7, 1.5]}}, "backward": {"rev-vdW-DF2_zero_point_change_to_the_top_eV": -0.05, "rev-vdW-DF2_prefactor_over_the_top_at_300_°C_per_s": "8.7e+12", "log10_rate_constant_per_s": {"rev-vdW-DF2": [-4.8, -1.7, 0.5], "r²SCAN+rVV10": [-5.9, -2.6, -0.2], "optB88-vdW": [-5.8, -2.5, -0.2], "RPBE": [-4.9, -1.8, 0.4], "range": [1.1, 0.9, 0.7], "range_without_RPBE": [1.1, 0.9, 0.7]}}}, "in_rev-vdW-DF2": {"apart": {"cyclo[C(CHCH2)CHCHCHCH]*": "C to 1 Al (×6)", "cyclo[C(CHCH2)CCHCHCH]*": "C to 1 Al (×4); C to 2 Al", "H*": "H to 1 Al"}, "along_the_path": {"before": {"eV_against_the_top_on_the_structures_mesh": -1.17, "parting_C7–H8_Å": 1.09, "bonded": "C to 1 Al (×5)"}, "top": {"eV_against_the_top_on_the_structures_mesh": 0.0, "parting_C7–H8_Å": 1.54, "bonded": "C to 1 Al (×4); C to 2 Al; H to 1 Al"}, "after": {"eV_against_the_top_on_the_structures_mesh": -1.52, "parting_C7–H8_Å": 3.27, "bonded": "C to 1 Al (×4); C to 2 Al; H to 1 Al"}}, "at_the_top": {"bonds_to_the_slab_Å": {"C1–Al(s)": [2.03], "C4–Al(s)": [2.13], "C6–Al(s)": [2.49], "C7–Al(s)": [2.08, 2.27], "H8–Al(s)": [1.79], "C9–Al(s)": [2.19]}, "own_bonds_Å": {"C1–C4": 1.55, "C4–C6": 1.47, "C6–C7": 1.44, "C7–C9": 1.52, "C9–C11": 1.45, "C6–C13": 1.45, "C11–C13": 1.38}, "bader_charge_e": -2.93, "bader_charges_e": {"C1": -0.64, "C4": -0.5, "C6": -0.1, "C7": -0.81, "C9": -0.51, "C11": -0.04, "C13": -0.06}, "work_function_eV": {"clean": 4.22, "with_it": 3.98}, "largest_move_of_a_slab_atom_Å": 0.26, "wavenumbers_cm-1": "1350i 109 121 164 176 236 275 325 411 463 507 558 575 633 649 717 721 777 795 861 878 888 959 970 1023 1052 1072 1094 1144 1191 1266 1292 1342 1361 1374 1461 2893 2938 2954 2963 3088 3108", "structure_Å": "C1 0.00 0.00 2.04; H2 -0.25 0.91 2.63; H3 0.86 -0.48 2.55; C4 -1.19 -0.99 2.02; H5 -1.08 -1.80 2.77; C6 -2.53 -0.41 2.16; C7 -3.05 0.79 1.54; H8 -2.87 2.31 1.44; C9 -4.51 0.92 1.96; H10 -4.79 1.88 2.42; C11 -4.75 -0.24 2.80; H12 -5.70 -0.44 3.30; C13 -3.63 -1.02 2.89; H14 -3.54 -1.97 3.42; Al(s) 0.62 0.45 0.16; Al(s) -0.98 -1.93 0.12; Al(s) -3.29 -0.32 -0.21; Al(s) -1.93 1.96 -0.04; Al(s) -5.64 1.17 0.11"}}, "run_times": ["a search for a fragment's poses with the learned potential PET-MAD (98 atoms): 1,116 s on 16 vCPUs (Intel Xeon).", "a search for a step's saddles with the learned potential PET-MAD (98 atoms): 400 s on 16 vCPUs (AMD EPYC).", "rev-vdW-DF2 search for a saddle and its ends in our DFT code, with the learned potential PET-MAD choosing the steps, 2 runs (98 atoms): 228 to 1,509 s each on 16 vCPUs (AMD EPYC, Intel Xeon).", "rev-vdW-DF2 relaxation of a slab in our DFT code (84 atoms): 53 s on 16 vCPUs (Intel Xeon).", "rev-vdW-DF2 single point on a slab in our DFT code, with a search for lower electronic states, 3 runs (84 to 98 atoms): 25 to 516 s each on 16 vCPUs (AMD EPYC, Intel Xeon).", "r²SCAN+rVV10 single point on a slab in our DFT code, with a search for lower electronic states, 2 runs (84 to 98 atoms): 164 to 214 s each on 16 vCPUs (AMD EPYC, Intel Xeon).", "optB88-vdW single point on a slab in our DFT code, with a search for lower electronic states, 2 runs (84 to 98 atoms): 37 to 125 s each on 16 vCPUs (AMD EPYC, Intel Xeon).", "RPBE single point on a slab in our DFT code, with a search for lower electronic states, 2 runs (84 to 98 atoms): 40 to 58 s each on 16 vCPUs (AMD EPYC, Intel Xeon).", "searches for saddles and their ends with a learned potential, and not DFT (98 atoms): 15 s on one shared H100.", "rev-vdW-DF2 force constants of an adsorbate by finite differences in our DFT code, 3 runs (98 atoms): 775 to 1,187 s each on 16 vCPUs (Intel Xeon)."]}